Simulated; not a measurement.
{"formula": "HfRhIrSn", "space_group": "F-43m", "property": "Bader charges", "method": {"name": "r²SCAN, with Bader's analysis of the density", "program": "our DFT code", "known_error": "In our tests on over 100 crystals, our DFT code's and VASP's mean charges of an element differed by 0.01 e in the median, and by about 0.3 e at most, in perchlorates, where our DFT code's match a calculation with all the electrons."}, "notes": ["A Bader charge is not an oxidation state: in a salt it's usually smaller, and in an alloy it also counts how the atoms share the space.", "Our own script averages the atoms' charges, and gives any maximum of the density on a bond between two like atoms of a non-metal or metalloid to those atoms.", "Electrons between the atoms, as in an electride, count as an atom's unless the density has a maximum there.", "The values leave out spin–orbit coupling.", "The remaining notes are on the crystal's structure and ground state.", "The magnetic orders were compared without spin–orbit coupling, which is strong on Rh, and can change which is lowest."], "caution": "The crystal's structure or ground state is in some doubt; see the notes after the results.", "values": {"mean_charges_e": {"Hf": 1.79, "Rh": -0.85, "Ir": -1.51, "Sn": 0.58}, "mean_basin_volumes_Å3": {"Hf": 12.4, "Rh": 17.9, "Ir": 21.5, "Sn": 16.1}}, "structure": {"cell": {"a": 6.478}, "sites": [["Hf", "4a", 0, 0, 0], ["Rh", "4c", 0.25, 0.25, 0.25], ["Ir", "4d", 0.75, 0.75, 0.75], ["Sn", "4b", 0.5, 0.5, 0.5]], "relaxed_in": "r²SCAN", "starting_structure": "a calculated one from the Alexandria database"}, "ground_state": {"method": "r²SCAN", "program": "our DFT code", "energy_above_hull_meV_per_atom": 120, "magnetic_order": "antiferromagnetic"}, "notes_on_the_results": {"notes": ["The remaining notes are on the crystal's structure and ground state.", "DFT often gives a metal weak moments that the real one lacks, so this one's may not be real."]}, "run_times": {"this_property": ["Our DFT code, r²SCAN single point with Bader charges (8 atoms, 1,728 k-points, spin-polarised): 1.9 min on 16 vCPUs (Intel Xeon)."]}}